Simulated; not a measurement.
{"formula": "Y6Zn5", "space_group": "Immm", "property": "magnetic ground state among collinear orders", "method": {"name": "r²SCAN", "program": "dft", "known_error": "On metals with no moment on V to Ni or in an f shell in our tests, it told rightly whether a magnet has a net moment or is an antiferromagnet in 4 of 7, gave moments to 7 of 18 that have no magnetic order, and made weak magnets' moments several times too large. Its competing phases and elements may have used any of our builds. Put on one zero, their energies agreed within 0.13 meV per atom in nine of ten, but about one magnetic run in fifty ended in another state."}, "notes": ["The polarisation is averaged over about 0.1 eV.", "This is the lowest state found from seven collinear starts."], "caution": "Some of these results are doubtful; see the notes after them.", "structure": {"cell": {"a": 4.986, "b": 7.148, "c": 14.93}, "sites": [["Y", "4g", 0, 0.2506, 0], ["Y", "8l", 0, 0.2476, 0.3364], ["Zn", "2b", 0, 0.5, 0.5], ["Zn", "4i", 0, 0, 0.1698], ["Zn", "4j", 0.5, 0, 0.3281]], "relaxed_in": "r²SCAN", "starting_structure": "a calculated one from the Alexandria database"}, "values": {"magnetic_order": "ferromagnetic", "kind_of_order_is_decided_in_this_method": false, "net_moment_μB_per_formula_unit": 0.33, "magnetisation_T": 0.015, "spin_polarisation_at_fermi_level_percent": 8}, "ground_state": {"method": "r²SCAN", "program": "dft", "energy_above_hull_meV_per_atom": 69}, "notes_on_the_results": {"notes": ["Its moments are too faint for the states to be ranked, so the kind of order isn't decided.", "The moment lies between the atoms. DFT often gives a metal weak moments that the real one lacks, so this one's may not be real."]}}